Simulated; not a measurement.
{"material": "amorphous Si₀.₆Al₀.₄O₁.₁N₀.₄₇ on 4H-SiC", "family": "amorphous insulators on GaN and silicon carbide", "design": {"channel": "4H-SiC", "host": "Si", "guest": "Al", "share": 0.4, "nitrogen": 0.3}, "what": "one cell of amorphous Si₀.₆Al₀.₄O₁.₁N₀.₄₇", "formula": "Al19N23O52Si29", "method": "Quenched from the melt with the learned potential PET-MAD, which also gave the vibrations, and relaxed with its cell in r²SCAN (our DFT code). The gap with vibrations is from one snapshot, so its difference from the gap at rest is noisy. A gap is at Γ. It passes over one filled level for every 20 anions, and up to as many empty ones that are spread over fewer than ten atoms. The optical permittivity is from r²SCAN in VASP.", "check_against_measurements": {"summary": "Barriers for holes were compared with 18 photoemission values from three groups, mostly of simple oxides on GaN. A change of insulator within one group's values was 0.63 eV off, against 1.03 eV for predicting no change, but among the metal oxides alone it was hardly better than predicting no change. Barriers for electrons failed the same check (1.6 eV off, no better than no change), and oxynitrides, the interface's own dipole and the other properties are unchecked.", "properties": {"barrier for holes": {"bar": "missed, with an error in a change of 0.63 eV, where 0.5 was allowed and predicting no change gives 1.03", "least_change_taken_as_resolved": "0.65 eV"}}, "failed": {"barrier for electrons": "an error in a change of 1.63 eV, against a bar of 0.50 and 1.60 for predicting no change"}}, "known_limit": "Against 12 measured cases on GaN and SiC, ten of this method's conduction edges were within about 0.8 eV, as often high as low. MgO's was about 3 eV too low, and that of an oxide of Al and Ti 1.5 eV too high. So a change in the barrier for electrons between insulators was no better than predicting none.", "caveats": ["By our own rule, a cell is partly crystallised if its cations' strongest Bragg peak is over half a perfect crystal's. Glassy ones have 0.15 to 0.4 of it, and some lie between.", "The hybrid's gaps of these glasses can miss those of real films by about 2 eV either way. Silica's is 9.9 eV against a measured 8.9 (Afanas'ev and Stesmans, 2000), and MgO's barriers on GaN are 2.3 eV for holes and 0.1 for electrons, against a measured 1.2 and 2.8 (Supardan and colleagues, 2019)."], "quench_ps": 13.8, "partly_crystallised": false, "density_g_cm3": 2.734, "optical_permittivity_zz": 2.902, "gap_ev": {"r2scan": 4.13, "hse06": 5.059, "dielectric_dependent_pbe0": 6.666, "dielectric_dependent_pbe0_with_vibrations": 6.307}, "cations": {"Al": {"anions_around": 4.263, "median_bond_angstrom": 1.862}, "Si": {"anions_around": 3.966, "median_bond_angstrom": 1.664}}, "largest_force_left_ev_angstrom": 0.026, "structure_from_learned_potential": {"lattice_angstrom": [[11.522, 0.0, 0.0], [0.0, 11.522, 0.0], [0.0, 0.0, 11.522]], "sites_fractional": [["Al", 0.3044, 0.0406, 0.2865], ["O", 0.4242, 0.3773, 0.4397], ["O", 0.5255, 0.7999, 0.239], ["N", 0.7132, 0.1832, 0.2195], ["Si", 0.1895, 0.4112, 0.0052], ["Al", 0.507, 0.2475, 0.8865], ["O", 0.7743, 0.8267, 0.0087], ["Si", 0.5348, 0.3211, 0.5052], ["Si", 0.1465, 0.4417, 0.2676], ["Si", 0.026, 0.3367, 0.4874], ["Si", 0.2323, 0.1825, 0.0841], ["O", 0.5891, 0.0136, 0.378], ["O", 0.0178, 0.0275, 0.8569], ["O", 0.9109, 0.416, 0.4669], ["O", 0.1006, 0.1579, 0.0499], ["Al", 0.3168, 0.6544, 0.0695], ["Si", 0.5606, 0.8726, 0.6535], ["N", 0.0633, 0.8276, 0.7332], ["Al", 0.5543, 0.6759, 0.5312], ["Si", 0.3709, 0.6085, 0.7176], ["N", 0.4846, 0.9106, 0.77], ["Si", 0.9546, 0.0596, 0.4854], ["O", 0.6543, 0.3416, 0.4157], ["N", 0.2531, 0.1859, 0.2343], ["N", 0.6788, 0.7716, 0.4192], ["O", 0.6396, 0.2547, 0.8132], ["O", 0.5861, 0.3894, 0.1984], ["Si", 0.7537, 0.531, 0.8905], ["O", 0.7738, 0.3235, 0.6335], ["N", 0.8275, 0.0362, 0.413], ["O", 0.2015, 0.1927, 0.7889], ["N", 0.2478, 0.9612, 0.8165], ["O", 0.1634, 0.6601, 0.0653], ["Si", 0.9296, 0.8509, 0.666], ["O", 0.6144, 0.7397, 0.6639], ["O", 0.6923, 0.507, 0.0096], ["O", 0.8523, 0.8808, 0.7982], ["N", 0.3058, 0.0716, 0.0083], ["O", 0.4962, 0.6265, 0.3881], ["Al", 0.867, 0.0375, 0.8467], ["Si", 0.4929, 0.1021, 0.4185], ["N", 0.096, 0.325, 0.3564], ["N", 0.2959, 0.4515, 0.2726], ["Si", 0.8826, 0.2257, 0.6645], ["Si", 0.9595, 0.3608, 0.8974], ["Si", 0.3985, 0.851, 0.2155], ["O", 0.9622, 0.7201, 0.9424], ["Al", 0.3715, 0.5236, 0.3964], ["Al", 0.2317, 0.93, 0.0675], ["Si", 0.8386, 0.7698, 0.8982], ["O", 0.1722, 0.974, 0.2056], ["O", 0.5614, 0.3819, 0.6261], ["O", 0.493, 0.2153, 0.3093], ["N", 0.3575, 0.0573, 0.4367], ["O", 0.6606, 0.9525, 0.6004], ["Al", 0.0865, 0.1745, 0.2934], ["O", 0.9632, 0.2918, 0.7638], ["O", 0.6838, 0.4801, 0.7758], ["Si", 0.2896, 0.1048, 0.8511], ["Al", 0.3475, 0.8981, 0.4788], ["O", 0.1171, 0.4185, 0.1272], ["N", 0.7186, 0.5748, 0.5372], ["O", 0.6645, 0.6172, 0.2287], ["O", 0.2797, 0.3014, 0.0259], ["Al", 0.6843, 0.1508, 0.064], ["Al", 0.4689, 0.0484, 0.0541], ["O", 0.8806, 0.473, 0.8826], ["Al", 0.3495, 0.3057, 0.3015], ["Si", 0.3524, 0.8666, 0.7747], ["N", 0.8149, 0.0668, 0.9989], ["O", 0.1109, 0.64, 0.6149], ["N", 0.4595, 0.5775, 0.0715], ["O", 0.4222, 0.9975, 0.1927], ["Si", 0.1693, 0.764, 0.6472], ["O", 0.825, 0.1193, 0.7295], ["Si", 0.6233, 0.283, 0.2755], ["O", 0.902, 0.2788, 0.992], ["Si", 0.6603, 0.3544, 0.7223], ["Al", 0.9507, 0.1584, 0.0692], ["N", 0.7673, 0.6655, 0.8356], ["Si", 0.7966, 0.6896, 0.4704], ["Si", 0.8221, 0.0845, 0.2722], ["O", 0.0769, 0.0429, 0.4029], ["O", 0.9826, 0.7383, 0.1671], ["Si", 0.4272, 0.5107, 0.9461], ["O", 0.6146, 0.9913, 0.0576], ["Al", 0.5988, 0.5265, 0.1267], ["Al", 0.7427, 0.6591, 0.6807], ["O", 0.4687, 0.3878, 0.9044], ["Al", 0.1449, 0.8962, 0.3432], ["N", 0.9474, 0.1416, 0.2247], ["Al", 0.769, 0.4285, 0.5014], ["O", 0.2714, 0.5076, 0.7078], ["O", 0.7873, 0.9591, 0.2037], ["N", 0.3067, 0.8575, 0.3315], ["O", 0.4709, 0.8326, 0.5423], ["Si", 0.5976, 0.7044, 0.3101], ["O", 0.282, 0.515, 0.9686], ["O", 0.2537, 0.5518, 0.4807], ["Si", 0.0538, 0.7384, 0.046], ["O", 0.0768, 0.5628, 0.2953], ["O", 0.1122, 0.8672, 0.9854], ["O", 0.5324, 0.1846, 0.5272], ["N", 0.9658, 0.2016, 0.5434], ["Si", 0.7497, 0.9476, 0.0701], ["N", 0.2936, 0.74, 0.7315], ["O", 0.54, 0.1862, 0.0247], ["N", 0.3381, 0.8133, 0.0878], ["Al", 0.6986, 0.9406, 0.4523], ["O", 0.8789, 0.6523, 0.3634], ["O", 0.2149, 0.8549, 0.5474], ["Al", 0.1278, 0.3188, 0.7488], ["O", 0.9543, 0.968, 0.593], ["O", 0.0546, 0.7853, 0.3719], ["O", 0.4435, 0.5992, 0.8363], ["Si", 0.0007, 0.6807, 0.2987], ["O", 0.4486, 0.5962, 0.6041], ["Si", 0.1045, 0.9211, 0.8408], ["Si", 0.1831, 0.5178, 0.5943], ["N", 0.1014, 0.3905, 0.8921], ["O", 0.4183, 0.1465, 0.823], ["N", 0.1117, 0.3885, 0.6011], ["N", 0.8546, 0.7483, 0.5965]]}, "structure_after_r2scan": {"lattice_angstrom": [[11.509, -0.088, 0.068], [-0.088, 11.453, 0.185], [0.068, 0.185, 11.435]], "sites_fractional": [["Al", 0.3056, 0.0404, 0.2849], ["O", 0.4243, 0.3787, 0.4389], ["O", 0.5336, 0.8036, 0.2314], ["N", 0.7138, 0.1884, 0.2177], ["Si", 0.1905, 0.4121, 0.001], ["Al", 0.5072, 0.2541, 0.8887], ["O", 0.7749, 0.8276, 0.0179], ["Si", 0.5328, 0.3207, 0.5068], ["Si", 0.1481, 0.4418, 0.2651], ["Si", 0.0257, 0.3365, 0.4845], ["Si", 0.2329, 0.1815, 0.0809], ["O", 0.5868, 0.0156, 0.3852], ["O", 0.019, 0.028, 0.852], ["O", 0.9115, 0.4151, 0.4593], ["O", 0.1017, 0.1543, 0.0463], ["Al", 0.3173, 0.6528, 0.0717], ["Si", 0.5626, 0.8648, 0.6594], ["N", 0.0624, 0.827, 0.734], ["Al", 0.5579, 0.6735, 0.5285], ["Si", 0.3673, 0.6104, 0.7103], ["N", 0.4876, 0.9036, 0.7769], ["Si", 0.9522, 0.0607, 0.4877], ["O", 0.6543, 0.3394, 0.4163], ["N", 0.2556, 0.1878, 0.2311], ["N", 0.6802, 0.7719, 0.4183], ["O", 0.6454, 0.2628, 0.8224], ["O", 0.5763, 0.3922, 0.2029], ["Si", 0.7543, 0.5285, 0.8938], ["O", 0.7754, 0.3265, 0.6337], ["N", 0.8256, 0.0379, 0.4157], ["O", 0.2062, 0.1948, 0.7868], ["N", 0.2498, 0.9622, 0.8119], ["O", 0.1628, 0.6582, 0.0624], ["Si", 0.9255, 0.8467, 0.6706], ["O", 0.6114, 0.7298, 0.6664], ["O", 0.6929, 0.4889, 0.0118], ["O", 0.8514, 0.8793, 0.8027], ["N", 0.3059, 0.0698, 0.0072], ["O", 0.5001, 0.6274, 0.3834], ["Al", 0.8682, 0.0362, 0.8479], ["Si", 0.4889, 0.1021, 0.4224], ["N", 0.0988, 0.3223, 0.355], ["N", 0.2977, 0.4572, 0.2687], ["Si", 0.8814, 0.2261, 0.6662], ["Si", 0.9603, 0.3634, 0.8948], ["Si", 0.4029, 0.8486, 0.2159], ["O", 0.959, 0.718, 0.9458], ["Al", 0.3716, 0.5266, 0.3955], ["Al", 0.2298, 0.9274, 0.0747], ["Si", 0.8344, 0.7689, 0.9063], ["O", 0.176, 0.9699, 0.2162], ["O", 0.5608, 0.3789, 0.6283], ["O", 0.4916, 0.2149, 0.3118], ["N", 0.3539, 0.0532, 0.4364], ["O", 0.6653, 0.9456, 0.6056], ["Al", 0.0882, 0.1719, 0.2946], ["O", 0.9632, 0.2897, 0.7652], ["O", 0.6885, 0.4876, 0.7698], ["Si", 0.2933, 0.1052, 0.8491], ["Al", 0.353, 0.8939, 0.4784], ["O", 0.1195, 0.4165, 0.125], ["N", 0.7153, 0.5714, 0.537], ["O", 0.6685, 0.6197, 0.2227], ["O", 0.2805, 0.302, 0.0185], ["Al", 0.6859, 0.1555, 0.0615], ["Al", 0.469, 0.0498, 0.0516], ["O", 0.8815, 0.475, 0.8739], ["Al", 0.3534, 0.3101, 0.2948], ["Si", 0.3532, 0.865, 0.7759], ["N", 0.8182, 0.0688, 0.0005], ["O", 0.1062, 0.6415, 0.6123], ["N", 0.4637, 0.5824, 0.0647], ["O", 0.4239, 0.9979, 0.1924], ["Si", 0.1643, 0.7659, 0.6434], ["O", 0.819, 0.1189, 0.732], ["Si", 0.6225, 0.2837, 0.2755], ["O", 0.9019, 0.2838, 0.9957], ["Si", 0.6629, 0.3585, 0.7218], ["Al", 0.9522, 0.1597, 0.0691], ["N", 0.7588, 0.6674, 0.8457], ["Si", 0.7963, 0.6888, 0.4744], ["Si", 0.8211, 0.0875, 0.2737], ["O", 0.0753, 0.0445, 0.408], ["O", 0.9826, 0.7378, 0.1686], ["Si", 0.4289, 0.5173, 0.9409], ["O", 0.615, 0.9954, 0.0537], ["Al", 0.5985, 0.528, 0.1251], ["Al", 0.7364, 0.6455, 0.6882], ["O", 0.4688, 0.3951, 0.8964], ["Al", 0.1538, 0.8878, 0.3642], ["N", 0.9488, 0.1424, 0.2252], ["Al", 0.7705, 0.4297, 0.4955], ["O", 0.2658, 0.5093, 0.7055], ["O", 0.7808, 0.9621, 0.2088], ["N", 0.3147, 0.8466, 0.3349], ["O", 0.4732, 0.8317, 0.5469], ["Si", 0.6034, 0.7064, 0.3051], ["O", 0.2838, 0.519, 0.9672], ["O", 0.2507, 0.5577, 0.4754], ["Si", 0.0533, 0.7365, 0.0463], ["O", 0.0748, 0.5596, 0.2932], ["O", 0.1118, 0.8683, 0.9863], ["O", 0.525, 0.1832, 0.532], ["N", 0.9639, 0.2015, 0.5453], ["Si", 0.7484, 0.9499, 0.0739], ["N", 0.2922, 0.7438, 0.7209], ["O", 0.5394, 0.1912, 0.0281], ["N", 0.3385, 0.8122, 0.0899], ["Al", 0.6975, 0.9401, 0.4551], ["O", 0.8773, 0.6491, 0.3667], ["O", 0.2061, 0.8574, 0.5346], ["Al", 0.1293, 0.3198, 0.7469], ["O", 0.9486, 0.9665, 0.5966], ["O", 0.0545, 0.7793, 0.375], ["O", 0.4421, 0.6069, 0.8277], ["Si", 0.0005, 0.6776, 0.3008], ["O", 0.4445, 0.5928, 0.5958], ["Si", 0.1054, 0.9222, 0.8383], ["Si", 0.1788, 0.5208, 0.5906], ["N", 0.1025, 0.3932, 0.8879], ["O", 0.424, 0.1488, 0.8236], ["N", 0.1086, 0.3899, 0.598], ["N", 0.8522, 0.7417, 0.6032]]}, "run_times": ["r²SCAN and HSE06 on the channel's crystal in our DFT code (8 atoms): 8 s on 16 vCPUs (Intel Xeon).", "melt, quench and vibrations of the glass with PET-MAD, 6 runs (123 atoms): 1,863 to 3,898 s each on 4 vCPUs (AMD EPYC).", "r²SCAN relaxation of the glass in our DFT code, 6 runs (123 atoms): 107 to 436 s each on 16 vCPUs (AMD EPYC, Intel Xeon).", "levels of the glass in our DFT code, once with HSE06 and twice with dielectric-dependent PBE0, 6 runs (123 atoms): 166 to 406 s each on 16 vCPUs (AMD EPYC, Intel Xeon).", "melt and quench of the insulator on the channel with PET-MAD, 10 runs (294 atoms): 638 to 1,647 s each on 16 vCPUs (AMD EPYC, Intel Xeon).", "r²SCAN relaxation of the stack in our DFT code, 10 runs (390 atoms): 145 to 636 s each on 16 vCPUs (AMD EPYC, Intel Xeon)."]}